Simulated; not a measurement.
{"material": "amorphous SiO₂/largely crystalline HfO₂ with an oxide layer of 75% Ga and 25% Al", "family": "dipole layers between amorphous silica and largely crystalline hafnia", "design": {"dopant": "Al", "codopant": "Ga", "share": 75}, "added_cations_1e14_per_cm2": {"Al": 1.81, "Ga": 5.44}, "method": "Learned potentials made this structure. NEP89 quenched the two films, and PET-MAD relaxed them, and then, with every mass set to 25 u, melted the middle of the stack at 5000 K, held it at 3200 K for 4.5 ps, cooled it to 1400 K in 9 ps and then to 100 K, and relaxed it. r²SCAN at 500 eV (PAW, Γ point, dipole correction) then relaxed it for up to 12 steps, towards 0.12 eV/Å. Atoms tagged 0 stayed where the potentials put them, and those tagged 2 moved as one body. The undoped stacks' and crystalline oxides' values were calculated beforehand in the DFT code, with the same PAW files. A threshold shift is the vacuum step of a blank, which is the same stack with a layer of HfO₂, less this stack's.", "check_against_measurements": "This method missed its check: for six elements, differences between mean shifts were 0.32 V off, where 0.25 was allowed and predicting no change gives 0.44. That supports a large change's direction, and not its size. The other quantities are unchecked. Measured with Al alone, in other stacks: +40 mV for each 10¹⁴/cm² (Suarez-Segovia et al., IEEE Electron Device Letters), and +0.12 V for 0.56 nm of its oxide (Zheng et al., IEEE Transactions on Electron Devices, 2022). No measured shift was compared for Ga.", "limits": "There is no silicon channel, gate metal or fixed charge, and the layer was put at the interface by hand. The potentials have no explicit long-range electrostatics. PET-MAD's energies favour large dipoles more than r²SCAN's do, so it probably exaggerates differences between layers. The slab's free faces can set its gap. The melt's height is fixed by an assumed volume for each oxide, which the added thickness mostly repeats.", "note": "This is one small glass. Its step scatters from glass to glass by 0.6 to 1.2 V, depending on the layer, so only the mean of many is a prediction. A state's shares are as the DFT code divides it among the atoms, and another division would give other shares.", "zero_of_the_shifts": "The blank only adds HfO₂ to HfO₂, which should shift nothing, yet its vacuum step lies 0.26 ± 0.05 V from that of the stack with no layer, for an unknown cause. So the zero of these shifts is unsure by about that much, and those from the blank were mostly more negative than the measured ones.", "threshold_shift_of_all_cells_V": {"mean": 0.098, "standard_error": 0.073, "cells": 128, "mean_from_the_stack_with_no_layer": 0.363}, "r2SCAN": {"vacuum_step_hafnia_less_silica_eV": -2.219, "slab_gap_eV": 4.256, "highest_filled_state_shares": {"O": 0.95, "Si": 0.0, "Hf": 0.05, "Ga": 0.0, "Al": 0.0}, "lowest_empty_state_shares": {"O": 0.56, "Si": 0.01, "Hf": 0.25, "Ga": 0.15, "Al": 0.02}, "threshold_shift_V": 0.395, "largest_force_left_eV_per_angstrom": 0.111, "dopants": {"Al": {"effective_coordination_number": 3.9, "oxygen_bond_angstrom": 1.771, "share_of_its_oxygens_on_Si": 0.14, "share_of_its_oxygens_on_Hf": 0.86}, "Ga": {"effective_coordination_number": 3.99, "oxygen_bond_angstrom": 1.852, "share_of_its_oxygens_on_Si": 0.27, "share_of_its_oxygens_on_Hf": 0.82}}, "Si_O_Si_bridges": 42, "oxygens_on_one_Si": 12, "O_O_bonds": 0}, "structure_from_the_learned_potentials": {"cell_angstrom": [10.5, 10.5, 29.0], "elements": "O Si O O O O O O Si Si O O O Si O O O Si O O Si O O O Si Si O Si Si Si Si O O O O O O Si Si O Si O Si O O O O O Si Si O O O Si O O O Si O O Si O Si O O Si Si O O O O O Hf O O O Hf O O O O O O O O O Hf O Hf O O O O O O O Hf O O O O O Hf O Hf O O O Hf O Hf Hf Hf O O O Hf O Hf Hf O O O Hf Hf O Hf O Hf O O Hf O O O Hf O Hf Hf Hf O Hf O O Ga O O O O Al O O Ga O Ga O O Ga Ga Al O Ga O O", "tags": "11000011000111110101000110110001100010001001010111000100100101010110100021211122221122221212212211122111121222221212111121122122212211111212211111111111111111111111", "positions_angstrom": [[0.919, 5.964, 10.496], [0.732, 1.222, 9.471], [7.84, 9.416, 5.874], [8.157, 5.403, 7.663], [1.144, 0.239, 6.121], [3.814, 4.537, 5.861], [5.507, 10.374, 12.481], [7.245, 0.861, 9.663], [5.002, 1.686, 6.396], [2.759, 5.348, 6.824], [5.724, 2.92, 5.65], [5.955, 2.285, 11.343], [4.708, 0.376, 10.013], [4.882, 1.032, 11.508], [5.893, 3.189, 14.939], [5.646, 7.796, 11.83], [7.448, 3.324, 9.172], [10.02, 5.578, 11.207], [1.737, 1.59, 8.243], [3.432, 1.555, 12.009], [8.158, 5.497, 6.036], [0.932, 2.723, 5.923], [3.029, 6.828, 6.242], [9.043, 5.123, 10.028], [10.01, 8.324, 11.893], [9.995, 9.21, 8.926], [9.756, 8.537, 10.324], [10.168, 2.774, 11.669], [6.322, 9.556, 6.44], [4.019, 7.942, 6.858], [8.679, 4.283, 8.714], [5.29, 5.693, 10.22], [9.439, 6.797, 12.132], [1.177, 5.092, 6.723], [6.14, 9.698, 8.058], [0.122, 8.522, 5.878], [1.49, 0.404, 10.682], [4.744, 5.787, 8.72], [5.435, 4.437, 6.105], [9.903, 0.354, 8.976], [5.057, 6.286, 11.718], [5.652, 0.36, 5.78], [0.051, 3.935, 6.5], [3.485, 6.342, 12.062], [9.838, 3.474, 7.895], [8.597, 2.336, 11.502], [8.956, 8.503, 7.914], [1.106, 8.288, 12.203], [1.921, 0.918, 12.202], [7.353, 2.275, 10.457], [4.578, 7.365, 8.294], [5.369, 8.294, 6.026], [9.338, 4.465, 5.547], [5.614, 8.865, 13.068], [8.583, 6.984, 5.636], [2.973, 9.179, 6.767], [0.258, 2.613, 10.161], [1.333, 9.26, 6.724], [5.412, 1.902, 7.941], [0.678, 1.932, 12.615], [9.041, 8.372, 6.292], [2.5, 9.165, 15.986], [1.845, 1.586, 6.623], [4.435, 8.566, 14.109], [5.596, 4.886, 7.667], [7.388, 2.584, 14.846], [5.854, 0.578, 8.884], [3.397, 1.702, 6.213], [10.442, 0.317, 15.218], [3.217, 5.222, 8.407], [0.969, 8.95, 8.281], [6.674, 5.241, 5.406], [6.481, 7.786, 23.167], [9.418, 0.961, 17.819], [10.437, 6.047, 23.541], [9.15, 4.156, 17.934], [8.693, 9.948, 14.452], [6.581, 2.166, 18.82], [2.379, 9.544, 23.588], [5.184, 9.535, 23.537], [2.698, 4.288, 21.764], [10.478, 4.299, 21.578], [4.362, 8.094, 17.606], [2.882, 4.087, 17.38], [2.38, 6.038, 23.582], [7.954, 0.789, 21.777], [6.48, 0.786, 23.164], [7.626, 9.54, 23.594], [10.359, 4.34, 19.531], [10.485, 0.79, 21.581], [6.53, 9.771, 19.133], [10.43, 2.551, 23.532], [2.704, 0.788, 21.773], [8.59, 6.278, 15.657], [5.235, 7.78, 21.579], [7.956, 7.793, 21.783], [2.776, 9.573, 18.022], [3.926, 2.395, 19.916], [1.161, 2.607, 19.405], [5.227, 4.285, 21.571], [2.374, 2.542, 23.583], [4.046, 0.769, 17.87], [8.122, 8.918, 18.234], [9.316, 9.482, 19.853], [2.813, 2.362, 18.325], [10.486, 7.804, 21.588], [0.532, 5.558, 15.943], [7.95, 4.294, 21.771], [3.818, 6.037, 22.054], [7.621, 2.54, 23.582], [9.068, 6.043, 22.067], [1.23, 4.292, 23.161], [3.036, 6.072, 18.095], [5.233, 0.782, 21.576], [4.031, 9.508, 19.861], [5.183, 6.031, 23.533], [5.344, 0.879, 19.471], [5.648, 6.535, 15.549], [0.379, 7.636, 19.497], [5.383, 7.929, 19.424], [5.179, 2.538, 23.53], [9.481, 6.126, 19.992], [10.47, 8.41, 14.788], [1.236, 7.793, 23.171], [1.231, 0.792, 23.166], [4.196, 6.264, 19.69], [3.82, 9.539, 22.06], [7.626, 6.036, 23.592], [9.064, 2.544, 22.058], [9.226, 2.481, 19.954], [10.436, 9.551, 23.552], [3.814, 2.539, 22.053], [3.252, 6.143, 15.998], [7.909, 8.99, 16.204], [7.055, 8.622, 13.875], [9.314, 4.326, 15.872], [8.401, 3.695, 14.221], [6.476, 4.287, 23.159], [0.117, 0.756, 19.493], [9.072, 9.543, 22.072], [2.704, 7.791, 21.776], [4.856, 4.824, 14.594], [3.093, 3.997, 14.4], [1.372, 5.624, 19.214], [10.201, 7.198, 16.06], [1.922, 7.705, 18.149], [7.082, 7.338, 18.605], [9.312, 9.549, 12.65], [1.491, 0.833, 17.594], [0.14, 1.395, 16.532], [5.623, 5.304, 12.861], [0.5, 3.042, 16.033], [1.952, 4.396, 15.692], [2.037, 10.39, 13.406], [1.997, 6.964, 11.466], [8.065, 2.634, 16.356], [1.329, 9.635, 19.526], [7.186, 7.418, 15.347], [8.222, 2.478, 18.253], [1.293, 9.625, 14.746], [7.605, 1.079, 14.313], [3.988, 7.834, 15.695], [10.244, 4.302, 12.185], [9.871, 7.853, 17.767]]}, "structure_after_r2SCAN": {"cell_angstrom": [10.5, 10.5, 29.0], "elements": "O Si O O O O O O Si Si O O O Si O O O Si O O Si O O O Si Si O Si Si Si Si O O O O O O Si Si O Si O Si O O O O O Si Si O O O Si O O O Si O O Si O Si O O Si Si O O O O O Hf O O O Hf O O O O O O O O O Hf O Hf O O O O O O O Hf O O O O O Hf O Hf O O O Hf O Hf Hf Hf O O O Hf O Hf Hf O O O Hf Hf O Hf O Hf O O Hf O O O Hf O Hf Hf Hf O Hf O O Ga O O O O Al O O Ga O Ga O O Ga Ga Al O Ga O O", "tags": "11000011000111110101000110110001100010001001010111000100100101010110100021211122221122221212212211122111121222221212111121122122212211111212211111111111111111111111", "positions_angstrom": [[0.915, 6.001, 10.496], [0.727, 1.227, 9.464], [7.84, 9.416, 5.874], [8.157, 5.403, 7.663], [1.144, 0.239, 6.121], [3.814, 4.537, 5.861], [5.505, 10.441, 12.488], [7.238, 0.864, 9.675], [5.002, 1.686, 6.396], [2.759, 5.348, 6.824], [5.724, 2.92, 5.65], [5.954, 2.317, 11.334], [4.708, 0.389, 10.015], [4.876, 1.075, 11.492], [5.893, 3.307, 14.911], [5.68, 7.875, 11.796], [7.448, 3.324, 9.172], [10.016, 5.603, 11.201], [1.737, 1.59, 8.243], [3.428, 1.604, 11.987], [8.158, 5.497, 6.036], [0.932, 2.723, 5.923], [3.029, 6.828, 6.242], [9.044, 5.13, 10.026], [10.007, 8.347, 11.903], [9.995, 9.21, 8.926], [9.762, 8.556, 10.334], [10.171, 2.798, 11.654], [6.322, 9.556, 6.44], [4.019, 7.942, 6.858], [8.679, 4.283, 8.714], [5.304, 5.723, 10.219], [9.431, 6.819, 12.134], [1.177, 5.092, 6.723], [6.14, 9.698, 8.058], [0.122, 8.522, 5.878], [1.491, 0.419, 10.677], [4.744, 5.787, 8.72], [5.435, 4.437, 6.105], [9.903, 0.354, 8.976], [5.076, 6.368, 11.694], [5.652, 0.36, 5.78], [0.051, 3.935, 6.5], [3.504, 6.435, 12.035], [9.838, 3.474, 7.895], [8.601, 2.35, 11.5], [8.956, 8.503, 7.914], [1.098, 8.3, 12.228], [1.925, 0.956, 12.18], [7.353, 2.284, 10.454], [4.578, 7.365, 8.294], [5.369, 8.294, 6.026], [9.338, 4.465, 5.547], [5.632, 8.928, 13.044], [8.583, 6.984, 5.636], [2.973, 9.179, 6.767], [0.258, 2.622, 10.15], [1.333, 9.26, 6.724], [5.412, 1.902, 7.941], [0.685, 1.964, 12.604], [9.041, 8.372, 6.292], [2.534, 9.289, 15.986], [1.845, 1.586, 6.623], [4.448, 8.593, 14.073], [5.596, 4.886, 7.667], [7.393, 2.704, 14.848], [5.853, 0.58, 8.88], [3.397, 1.702, 6.213], [10.477, 0.41, 15.221], [3.217, 5.222, 8.407], [0.969, 8.95, 8.281], [6.674, 5.241, 5.406], [6.526, 7.932, 23.161], [9.454, 1.123, 17.795], [10.482, 6.193, 23.535], [9.204, 4.291, 17.927], [8.717, 10.038, 14.452], [6.631, 2.293, 18.85], [2.424, 9.689, 23.582], [5.229, 9.681, 23.531], [2.743, 4.434, 21.758], [10.523, 4.445, 21.571], [4.402, 8.227, 17.599], [2.912, 4.215, 17.382], [2.425, 6.183, 23.576], [7.999, 0.935, 21.77], [6.525, 0.932, 23.158], [7.671, 9.686, 23.588], [10.405, 4.485, 19.525], [10.53, 0.936, 21.574], [6.555, 9.901, 19.117], [10.475, 2.696, 23.525], [2.749, 0.934, 21.767], [8.62, 6.391, 15.669], [5.28, 7.926, 21.573], [8.001, 7.939, 21.777], [2.809, 9.718, 18.018], [3.954, 2.53, 19.912], [1.202, 2.746, 19.412], [5.272, 4.431, 21.565], [2.419, 2.688, 23.577], [4.085, 0.906, 17.87], [8.148, 9.042, 18.232], [9.346, 9.625, 19.843], [2.844, 2.495, 18.324], [10.531, 7.95, 21.582], [0.559, 5.673, 15.988], [7.995, 4.44, 21.765], [3.863, 6.183, 22.048], [7.666, 2.685, 23.576], [9.113, 6.189, 22.061], [1.275, 4.438, 23.154], [3.07, 6.21, 18.09], [5.278, 0.928, 21.57], [4.065, 9.646, 19.86], [5.228, 6.177, 23.527], [5.378, 1.014, 19.464], [5.683, 6.62, 15.571], [0.423, 7.777, 19.498], [5.416, 8.067, 19.418], [5.224, 2.684, 23.524], [9.528, 6.266, 19.99], [10.491, 8.5, 14.798], [1.281, 7.939, 23.165], [1.276, 0.938, 23.159], [4.224, 6.41, 19.689], [3.864, 9.684, 22.053], [7.671, 6.182, 23.586], [9.109, 2.689, 22.051], [9.259, 2.624, 19.95], [10.481, 9.697, 23.546], [3.859, 2.685, 22.047], [3.257, 6.282, 16.0], [7.938, 9.09, 16.204], [7.062, 8.715, 13.88], [9.331, 4.442, 15.862], [8.432, 3.787, 14.215], [6.521, 4.433, 23.153], [0.141, 0.901, 19.479], [9.117, 9.689, 22.065], [2.75, 7.937, 21.77], [4.87, 4.954, 14.583], [3.102, 4.146, 14.39], [1.412, 5.765, 19.206], [10.227, 7.308, 16.083], [1.967, 7.846, 18.164], [7.12, 7.464, 18.62], [9.318, 9.581, 12.664], [1.524, 0.972, 17.594], [0.187, 1.513, 16.511], [5.656, 5.421, 12.864], [0.527, 3.16, 16.01], [1.972, 4.526, 15.694], [2.048, 10.431, 13.385], [1.999, 7.012, 11.436], [8.02, 2.827, 16.375], [1.368, 9.789, 19.52], [7.207, 7.516, 15.342], [8.256, 2.633, 18.25], [1.31, 9.708, 14.742], [7.641, 1.182, 14.374], [4.013, 7.955, 15.691], [10.255, 4.326, 12.168], [9.907, 7.992, 17.777]]}, "run_times": ["melt and quench of 2 cells with the learned potential PET-MAD, 64 runs (164 atoms): 2,758 to 4,999 s each on 4 vCPUs (AMD EPYC, Intel Xeon).", "r²SCAN relaxation, 128 runs (164 atoms): 114 to 558 s each on 16 vCPUs (AMD EPYC, Intel Xeon).", "HSE06 single point, 4 runs (164 atoms): 427 to 525 s each on 16 vCPUs (AMD EPYC)."]}